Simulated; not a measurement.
{"formula": "Mo3Se4", "space_group": "R-3", "property": "orbital make-up of the electronic states", "method": {"name": "r²SCAN, with Löwdin's projections of the states", "program": "our DFT code", "known_error": "In our tests on 61 crystals, our DFT code and VASP agreed within 0.05 eV on a centre and 1 point on a share nine times in ten, but another choice of orbitals often changes a share by 10 to 60% of itself, and typically moves a centre by 0.1 eV, or by 0.3 for an early metal's d and 0.7 for a metal's p."}, "notes": ["Our DFT code projects the states on free atoms' orbitals, made orthogonal by Löwdin's method, and our own script averages over energy, so counts and shares are approximate.", "A shell's centre is the mean energy of the middle 80% of its filled states, over all its element's atoms, and its marks are the means around their 10% and 90% points. Its count includes its share of the bonds, so a formally empty shell has one too.", "Energies are from the Fermi level, and states are counted down to −17 eV. A shell may have gaps between its marks, so its centre is a mean and needn't be a level. Weight in a distant band can pull a mark far out, and the centre too.", "Densities of states are of both spins, and are converged to about 5%, except beside narrow peaks and in dips. Those at the Fermi level are averaged over about 0.1 eV, so beside a steep edge they take in its tail.", "The rest of the states lies in shells that aren't named, such as most elements' outer s, or in no orbital, as between the atoms. Most metals' empty p shells aren't projected on, so their neighbours' counts and shares take in part of that weight.", "These states are calculated without spin–orbit coupling, which would split Se 4p."], "caution": "The crystal's structure or ground state is in some doubt; see the notes after the results.", "values": {"filled_shells": {"Mo 4d": {"electrons_per_atom": 5.2, "centre_eV": -2.52, "lower_mark_eV": -6.1, "upper_mark_eV": -0.5}, "Se 4p": {"electrons_per_atom": 4.3, "centre_eV": -3.18, "lower_mark_eV": -5.2, "upper_mark_eV": -1.1}}, "states_at_the_fermi_level_per_eV_per_atom": 0.5, "mean_states_per_eV_per_atom_in_ranges_from_the_fermi_level": {"−1.5 to 0 eV": 0.77, "−0.3 to 0 eV": 0.78, "0 to 0.3 eV": 0.72, "0 to 1.5 eV": 0.19}, "shares_at_the_fermi_level_percent": {"Mo 4d": 64, "Se 4p": 32, "the rest": 4}, "states_at_the_fermi_level_per_eV_per_atom_of_its_element": {"Mo 4d": 0.75, "Se 4p": 0.28}}, "structure": {"cell": {"a": 9.735, "c": 11.356}, "sites": [["Mo", "18f", 0.0149, 0.164, 0.3994], ["Se", "6c", 0, 0, 0.2206], ["Se", "18f", 0.0118, 0.3753, 0.2501]], "relaxed_in": "r²SCAN", "starting_structure": "a measured one from the Crystallography Open Database"}, "ground_state": {"method": "r²SCAN", "program": "our DFT code", "energy_above_hull_meV_per_atom": 38, "magnetic_order": "none"}, "notes_on_the_results": {"notes": ["Within 1.5 eV of the Fermi level the density of states, per eV and atom and averaged over about 0.1 eV, is highest (1.17) at the lower end of that range. Within 1.5 eV of the Fermi level it is lowest (0.000) at +1.10 eV.", "The remaining notes are on the crystal's structure and ground state.", "Its volume ends 5% larger than in the measured structure from which it began, which is beyond the usual error."]}, "run_times": {"this_property": ["Our DFT code, r²SCAN single point with density of states (14 atoms, 6×6×6 k-mesh, 10×10×10 k-mesh for the density of states): 78 s on 16 vCPUs (Intel Xeon)."]}}